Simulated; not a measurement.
{"formula": "SiC", "space_group": "P6_3mc", "property": "point defect", "of": {"defect": "B on Si's site", "site": ["Si", "2b", "1/3", "2/3", 0.2501]}, "method": {"name": "r²SCAN supercell at one k-point, searched from several starting structures in PBEsol, corrected for its size, and set against HSE06's band edges, with the energies of the states that are stable or nearly so from a larger supercell of 184 atoms", "program": "VASP 6.6.1, with our DFT code for the band edges and the permittivity, and pydefect 0.10.1 for the correction", "known_error": "Twenty-four acceptors' levels were 0.26 eV from measured ones on average, and mostly too deep; formation energies were 0.5 eV off for Schottky and Frenkel pairs, nearly all in halides, and a like calculation of neutral oxygen vacancies was 0.8 eV off; those tests had no larger supercell, with which 21 acceptors' error fell from 0.22 to 0.16 eV."}, "notes": ["Only the nearest neighbours are listed, so longer bonds may be left out. An element's sites are numbered in the order in which the structure lists them. HSE06 often makes so wide a gap too narrow, by a few tenths of an eV or, in the widest, by over 2 eV, so levels may lie further from one edge or both than is given, and one just inside the true gap may be missed. The edges' error also passes into the formation energies of charged states, and of those with a shallow or localised carrier.", "The remaining notes are on the crystal's structure and ground state.", "A crystal with this formula and space group has been made, but this one began from another, predicted structure, and needn't have the same arrangement of atoms.", "The gap in r²SCAN is typically 20 to 30% too narrow, by our tests."], "caution": "Some of these results are doubtful; see the notes after them.", "values": {"host_band_gap_eV": 3.14, "stable_charges": [0, -1], "transition_levels": [{"charges": "0/-1", "above_valence_band_eV": 0.15, "below_conduction_band_eV": 2.99, "kind": "shallow acceptor"}], "formation_energy_with_fermi_level_at_valence_band_top_eV": {"0": 2.79, "-1": 2.94}, "formation_energy_with_fermi_level_in_mid_gap_eV": 1.36, "growth_for_these_energies": {"favours_the_defect": "most", "chemical_potentials_from_elements_at_0_K_eV": {"B": -0.16, "Si": -0.6}, "in_equilibrium_with": ["elemental C", "solid B₄C from the Materials Project"]}}, "measured": ["Measured on SiC (4H, P63mc): defect level above the valence band 280 meV (for B, acceptor, hexagonal site).", "Measured on SiC (4H, P63mc): defect level above the valence band 285 meV (for B, 300 K, acceptor).", "Measured on SiC (4H, P63mc): defect level above the valence band 300 meV (for B, acceptor, shallowest site).", "Measured on SiC (4H, P63mc): defect level above the valence band 647 meV (for B, acceptor, cubic site, photoluminescence).", "Measured on SiC (4H, P63mc): defect level above the valence band 0.35 eV (for B, acceptor, B on Si site)."], "structure": {"cell": {"a": 3.078, "c": 10.076}, "sites": [["Si", "2a", 0, 0, 0], ["Si", "2b", "1/3", "2/3", 0.2501], ["C", "2a", 0, 0, 0.1874], ["C", "2b", "1/3", "2/3", 0.4381]], "relaxed_in": "r²SCAN", "starting_structure": "a calculated one from the Alexandria database"}, "ground_state": {"method": "r²SCAN", "program": "our DFT code", "energy_above_hull_meV_per_atom": 0, "magnetic_order": "none"}, "notes_on_the_results": {"notes": ["Charges from +1 to −1 were calculated, in a supercell of 96 atoms whose images lie 10.1 Å apart. There, at one mean-value k-point, away from Γ, VASP relaxed 17 defect structures with PBEsol, and then, with r²SCAN, the best at each charge that the defect held. A relaxation stops, often at its first step in the second functional, once it is predicted to gain under 4 meV more in the first or 8 meV in the second, and that gain is counted. One that runs out of steps may have up to 50 meV left. The size correction (after Kumagai and Oba) uses a static permittivity of 9.8 to 10.4 by axis. Each of two sites of Si had its own search through the charges. The numbers here are for the site Si2, on which the defect costs least in r²SCAN, to within 0.05 eV, at a charge of −1.", "Aligned by the mean electrostatic potential, HSE06's valence-band top lies 0.49 eV below r²SCAN's, and its conduction-band bottom 0.04 eV above r²SCAN's, whose gap is 2.61 eV with the supercell's settings. Unless it is said below, a deep level stays put while those edges move, so its depth changes by that edge's shift.", "With r²SCAN, VASP also relaxed the states that are stable or nearly so in a larger supercell, of 184 atoms whose images lie 13.0 Å apart, and corrected them likewise. That changed their energies by −0.02 eV at −1. The results include those changes, while the structures and any other state's energy are the first cell's. Counting from the valence-band top, the first cell alone gave (0/−1) shallow, about 0.15 eV from the valence-band top by a hydrogen-like model.", "The level (0/−1) is shallow: no deeper state of its hole was found by a search that began in PBEsol, and a hydrogen-like model with a calculated band mass of 1.1 free-electron masses binds it by roughly 0.15 eV.", "At a charge of −1, it has 4 C at 1.76 Å, where Si had 4 C at 1.89 Å.", "The levels on the other site are only for information, and are from r²SCAN's energies in the first supercell, counted from HSE06's valence-band top. On Si1 it costs 0.04 eV more in mid-gap, and has (0/−1) shallow, about 0.15 eV from the valence-band top by a hydrogen-like model.", "With the Fermi level at the valence-band top, the formation energy is 3.22 eV at a charge of +1. By these runs that charge is never stable, and in a larger cell the defect may not keep it.", "With the Fermi level less than 0.21 eV below the conduction-band bottom its energy is below zero, so it would form until it had pushed the Fermi level back.", "The remaining notes are on the crystal's structure and ground state.", "Another structure of this formula is level with the crystal within the error of its estimate. The estimate rests on a stored DFT result in VASP's r²SCAN, shifted by a fit to the scale of our DFT code's r²SCAN. Only the shift depends on a structure that a learned potential relaxed."]}, "run_times": {"this_property": ["Our DFT code, r²SCAN single point (8 atoms, 192 k-points): 10 s on 4 vCPUs (Intel Xeon).", "Our DFT code, HSE06 single point with band energies (8 atoms, 192 k-points, bands at 2 k-points): 10 s on 16 vCPUs (Intel Xeon).", "Our DFT code, r²SCAN single point with band energies (8 atoms, 300 k-points, bands at 4 k-points): 7 s on 4 vCPUs (Intel Xeon).", "Our DFT code, r²SCAN DFPT Γ-point phonons, permittivity and Born charges with their ground state (8 atoms, 192 k-points, 192-point k-mesh for the density and further k-points of its own for the field's response): 13 s on 16 vCPUs (Intel Xeon).", "pydefect, finite-size charge corrections, 17 runs: 2 to 4 s each on 4 vCPUs (AMD EPYC), summing to 43 s.", "Its runs, timed or not, include those on the perfect crystal, and any on an element, but not those behind its hull of competing phases."]}}